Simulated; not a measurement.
{"material": "Re(0001) on NbO(110) (niobium monoxide structure)", "family": "metal films on metallic oxides", "design": {"metal": "Re(0001)", "substrate": "NbO(110)"}, "interface": "Re(0001) on NbO(110) (niobium monoxide structure)", "metal_structure": "hcp", "model": "A clean film on a clean face, at 0 K. It is strained to a common cell with at least six of its atoms to a layer, and never to a smaller one or a multiple of that, even where the two lattices match, so it usually meets the face at many different sites. The work of adhesion is the work to part them, or twice the metal's surface energy if that is less. The contact angle follows from it by the Young–Dupré equation.", "method": "r²SCAN+rVV10 with PAW at 450 eV, in the DFT code. The learned potential PET-MAD searched for the face's reconstruction and the film's placing, and DFT relaxed the lowest that it found, with the ceramic's lower half held and the film's outer layers rigid. There is no dipole correction. Each material's crystal and surface energy, and an insulator's band edges, were calculated once beforehand, and aren't among this design's timed runs.", "check_against_measurements": {"summary": "No measurement of wetting was found for these crystals, so the values are unchecked. On insulating oxides and halides, the same method's changes were 0.73 J/m² off, against 0.84 for predicting none.", "properties": {}}, "caution": "Some of these results are doubtful; see the notes after them.", "work_of_adhesion_J_per_m2": 3.63, "work_to_part_J_per_m2": 3.63, "work_to_part_before_sides_relax_J_per_m2": 4.06, "work_to_part_by_PET_MAD_J_per_m2": 3.36, "given_back_as_sides_relax_J_per_m2": {"film": 0.34, "ceramic": 0.1}, "contact_angle_degrees": 82, "metal_surface_energy_J_per_m2": 3.21, "ceramic_surface_energy_mean_of_both_faces_J_per_m2": 2.82, "first_layer_above_highest_ceramic_atom_angstrom": 2.01, "first_layer_to_nearest_ceramic_atom": {"Re–Nb": {"least_angstrom": 2.55, "mean_angstrom": 2.89, "film_atoms": 15, "film_atoms_near_the_least": 10, "near_means_within_angstrom": 0.35}, "Re–O": {"least_angstrom": 2.1, "mean_angstrom": 2.93, "film_atoms": 15, "film_atoms_near_the_least": 4, "near_means_within_angstrom": 0.35}}, "in_the_top_angstrom_of_a_cell_of_the_bare_face": "1 Nb and 1 O", "area_angstrom2": 100.2, "film_principal_strains": [0.0193, -0.0013], "angle_as_laid_between_film_shortest_in_plane_bond_and_face_shortest_repeat_degrees": 25.2, "k_mesh": [4, 2, 1], "crystals": ["NbO is indexed in Pm-3m, with a = 4.208 Å, as DFT relaxed it. It started from the Crystallography Open Database's entry 1010410, which PET-MAD relaxed first."], "structure_relaxed_by_PET_MAD": {"cell_angstrom": [[-5.952, 4.208, 0.0], [-5.952, -12.625, 0.0], [0.0, 0.0, 27.043]], "elements": ["Nb", "Nb", "Nb", "Nb", "Nb", "Nb", "Nb", "Nb", "O", "O", "O", "O", "O", "O", "O", "O", "Nb", "Nb", "Nb", "Nb", "O", "O", "O", "O", "Nb", "Nb", "Nb", "Nb", "Nb", "Nb", "Nb", "Nb", "O", "O", "O", "O", "O", "O", "O", "O", "Nb", "Nb", "Nb", "Nb", "O", "O", "O", "O", "Nb", "Nb", "Nb", "Nb", "Nb", "Nb", "Nb", "Nb", "O", "O", "O", "O", "O", "O", "O", "O", "Nb", "Nb", "Nb", "Nb", "O", "O", "O", "O", "Re", "Re", "Re", "Re", "Re", "Re", "Re", "Re", "Re", "Re", "Re", "Re", "Re", "Re", "Re", "Re", "Re", "Re", "Re", "Re", "Re", "Re", "Re", "Re", "Re", "Re", "Re", "Re", "Re", "Re", "Re", "Re", "Re", "Re", "Re", "Re", "Re", "Re", "Re", "Re", "Re", "Re", "Re", "Re", "Re", "Re", "Re", "Re", "Re", "Re", "Re", "Re", "Re", "Re", "Re", "Re", "Re", "Re", "Re", "Re"], "positions_angstrom": [[-10.428, -6.314, 5.609], [-4.476, -6.314, 5.609], [-4.476, 2.104, 5.609], [-4.476, -2.105, 5.609], [-7.428, -6.312, 5.612], [-7.428, -2.103, 5.612], [-7.428, -10.52, 5.612], [-1.476, -2.103, 5.612], [-7.453, -8.418, 5.503], [-7.453, -4.209, 5.503], [-1.502, -0.0, 5.503], [-7.453, -0.0, 5.503], [-10.401, -8.418, 5.5], [-4.45, -8.418, 5.5], [-4.45, -0.001, 5.5], [-4.45, -4.209, 5.5], [-8.928, -8.418, 6.93], [-8.928, -4.21, 6.93], [-2.976, -0.001, 6.93], [-2.976, -4.21, 6.93], [-5.951, -6.314, 7.029], [-5.951, -2.105, 7.029], [-5.951, -10.522, 7.029], [-5.951, 2.103, 7.029], [-7.44, -6.313, 8.488], [-7.44, -2.104, 8.488], [-7.44, -10.521, 8.488], [-1.488, -2.104, 8.488], [-10.416, -6.313, 8.488], [-4.464, -6.313, 8.488], [-4.464, 2.104, 8.488], [-4.464, -2.104, 8.488], [-10.416, -8.417, 8.488], [-4.464, -8.417, 8.488], [-4.464, -0.0, 8.488], [-4.464, -4.208, 8.488], [-7.44, -8.417, 8.488], [-7.44, -4.208, 8.488], [-1.488, -0.0, 8.488], [-7.44, 0.0, 8.488], [-5.941, -8.47, 9.986], [-5.945, -4.223, 9.987], [-0.004, 0.003, 9.988], [-5.961, 0.046, 9.991], [-8.932, -6.309, 9.976], [-2.977, -6.313, 9.96], [-2.977, 2.105, 9.982], [-2.983, -2.104, 9.971], [-10.381, -6.32, 11.59], [-4.419, -6.303, 11.562], [-4.485, 2.136, 11.535], [-4.438, -2.083, 11.569], [-7.449, -6.325, 11.548], [-7.487, -2.108, 11.558], [-7.43, -10.541, 11.531], [-1.533, -2.087, 11.567], [-7.335, -8.434, 11.483], [-7.351, -4.224, 11.495], [-1.496, 0.009, 11.423], [-7.417, 0.012, 11.469], [-10.431, -8.414, 11.422], [-4.503, -8.425, 11.471], [-4.565, 0.027, 11.499], [-4.53, -4.186, 11.509], [-8.89, -8.41, 12.858], [-8.915, -4.168, 12.87], [-3.011, 0.008, 12.889], [-2.979, -4.241, 12.903], [-5.932, -6.396, 12.812], [-5.971, -2.01, 12.803], [-5.939, -10.737, 12.852], [-5.988, 2.322, 12.831], [-16.17, -17.312, 15.038], [-18.864, -17.575, 14.937], [-14.875, -14.784, 14.586], [-17.662, -15.066, 14.85], [-20.45, -15.206, 14.792], [-13.527, -12.251, 15.05], [-16.521, -12.552, 15.039], [-19.192, -12.799, 15.016], [-12.439, -9.766, 14.8], [-15.218, -10.171, 14.747], [-18.027, -10.328, 14.851], [-11.287, -7.169, 14.773], [-13.963, -7.46, 15.036], [-16.808, -7.803, 14.954], [-15.678, -5.363, 14.954], [-14.747, -16.372, 17.051], [-17.542, -16.661, 17.154], [-13.57, -13.923, 17.075], [-16.324, -14.196, 17.057], [-19.099, -14.468, 17.077], [-12.322, -11.305, 17.115], [-15.13, -11.621, 17.105], [-17.909, -11.89, 17.152], [-11.2, -8.812, 17.017], [-13.96, -9.146, 17.065], [-16.716, -9.42, 17.008], [-15.941, -18.966, 17.097], [-12.709, -6.566, 17.113], [-15.53, -6.868, 17.15], [-20.307, -16.941, 17.028], [-16.058, -17.336, 19.318], [-18.836, -17.616, 19.318], [-14.868, -14.811, 19.318], [-17.645, -15.091, 19.318], [-20.423, -15.372, 19.318], [-13.677, -12.286, 19.318], [-16.455, -12.566, 19.318], [-19.232, -12.847, 19.318], [-12.487, -9.76, 19.318], [-15.264, -10.041, 19.318], [-18.042, -10.322, 19.318], [-11.297, -7.235, 19.318], [-14.074, -7.516, 19.318], [-16.852, -7.796, 19.318], [-15.661, -5.271, 19.318], [-14.736, -16.4, 21.543], [-17.513, -16.681, 21.543], [-13.545, -13.876, 21.543], [-16.323, -14.156, 21.543], [-19.1, -14.437, 21.543], [-12.355, -11.35, 21.543], [-15.132, -11.631, 21.543], [-17.91, -11.912, 21.543], [-11.164, -8.825, 21.543], [-13.942, -9.106, 21.543], [-16.719, -9.386, 21.543], [-15.926, -18.926, 21.543], [-12.752, -6.581, 21.543], [-15.529, -6.861, 21.543], [-20.29, -16.962, 21.543]]}, "structure_relaxed_by_DFT": {"cell_angstrom": [[-5.952, 4.208, 0.0], [-5.952, -12.625, 0.0], [0.0, 0.0, 27.043]], "elements": ["Nb", "Nb", "Nb", "Nb", "Nb", "Nb", "Nb", "Nb", "O", "O", "O", "O", "O", "O", "O", "O", "Nb", "Nb", "Nb", "Nb", "O", "O", "O", "O", "Nb", "Nb", "Nb", "Nb", "Nb", "Nb", "Nb", "Nb", "O", "O", "O", "O", "O", "O", "O", "O", "Nb", "Nb", "Nb", "Nb", "O", "O", "O", "O", "Nb", "Nb", "Nb", "Nb", "Nb", "Nb", "Nb", "Nb", "O", "O", "O", "O", "O", "O", "O", "O", "Nb", "Nb", "Nb", "Nb", "O", "O", "O", "O", "Re", "Re", "Re", "Re", "Re", "Re", "Re", "Re", "Re", "Re", "Re", "Re", "Re", "Re", "Re", "Re", "Re", "Re", "Re", "Re", "Re", "Re", "Re", "Re", "Re", "Re", "Re", "Re", "Re", "Re", "Re", "Re", "Re", "Re", "Re", "Re", "Re", "Re", "Re", "Re", "Re", "Re", "Re", "Re", "Re", "Re", "Re", "Re", "Re", "Re", "Re", "Re", "Re", "Re", "Re", "Re", "Re", "Re", "Re", "Re"], "positions_angstrom": [[-10.428, -6.314, 5.609], [-4.476, -6.314, 5.609], [-4.476, 2.104, 5.609], [-4.476, -2.105, 5.609], [-7.428, -6.312, 5.612], [-7.428, -2.103, 5.612], [-7.428, -10.52, 5.612], [-1.476, -2.103, 5.612], [-7.453, -8.418, 5.503], [-7.453, -4.209, 5.503], [-1.502, -0.0, 5.503], [-7.453, -0.0, 5.503], [-10.401, -8.418, 5.5], [-4.45, -8.418, 5.5], [-4.45, -0.001, 5.5], [-4.45, -4.209, 5.5], [-8.928, -8.418, 6.93], [-8.928, -4.21, 6.93], [-2.976, -0.001, 6.93], [-2.976, -4.21, 6.93], [-5.951, -6.314, 7.029], [-5.951, -2.105, 7.029], [-5.951, -10.522, 7.029], [-5.951, 2.103, 7.029], [-7.44, -6.313, 8.488], [-7.44, -2.104, 8.488], [-7.44, -10.521, 8.488], [-1.488, -2.104, 8.488], [-10.416, -6.313, 8.488], [-4.464, -6.313, 8.488], [-4.464, 2.104, 8.488], [-4.464, -2.104, 8.488], [-10.416, -8.417, 8.488], [-4.464, -8.417, 8.488], [-4.464, 0.0, 8.488], [-4.464, -4.208, 8.488], [-7.44, -8.417, 8.488], [-7.44, -4.208, 8.488], [-1.488, 0.0, 8.488], [-7.44, 0.0, 8.488], [-5.945, -8.441, 9.976], [-5.946, -4.204, 9.969], [-0.006, 0.002, 9.977], [-5.963, 0.018, 9.97], [-8.918, -6.315, 9.968], [-2.975, -6.312, 9.937], [-2.974, 2.104, 9.978], [-2.983, -2.103, 9.958], [-10.361, -6.309, 11.57], [-4.432, -6.315, 11.506], [-4.495, 2.117, 11.535], [-4.466, -2.099, 11.529], [-7.426, -6.314, 11.549], [-7.459, -2.104, 11.493], [-7.426, -10.538, 11.562], [-1.545, -2.102, 11.546], [-7.365, -8.431, 11.448], [-7.37, -4.217, 11.458], [-1.498, 0.001, 11.412], [-7.439, 0.01, 11.441], [-10.424, -8.415, 11.397], [-4.468, -8.43, 11.429], [-4.547, 0.018, 11.449], [-4.5, -4.201, 11.461], [-8.904, -8.416, 12.832], [-8.907, -4.156, 12.864], [-3.024, 0.011, 12.856], [-2.984, -4.25, 12.885], [-5.904, -6.392, 12.793], [-5.973, -2.042, 12.777], [-5.903, -10.707, 12.828], [-6.001, 2.286, 12.811], [-16.138, -17.321, 15.032], [-18.848, -17.577, 14.944], [-14.83, -14.784, 14.602], [-17.634, -15.062, 14.885], [-20.378, -15.202, 14.777], [-13.499, -12.251, 15.019], [-16.483, -12.543, 15.012], [-19.172, -12.801, 15.002], [-12.4, -9.759, 14.825], [-15.158, -10.165, 14.718], [-17.984, -10.321, 14.87], [-11.243, -7.175, 14.802], [-13.916, -7.455, 15.002], [-16.758, -7.812, 14.95], [-15.654, -5.344, 14.974], [-14.712, -16.366, 16.993], [-17.498, -16.647, 17.093], [-13.516, -13.911, 17.01], [-16.267, -14.187, 16.997], [-19.065, -14.449, 17.045], [-12.28, -11.313, 17.049], [-15.086, -11.605, 17.025], [-17.857, -11.898, 17.091], [-11.154, -8.799, 17.008], [-13.909, -9.126, 16.998], [-16.66, -9.403, 16.978], [-15.886, -18.956, 17.031], [-12.678, -6.565, 17.05], [-15.477, -6.859, 17.082], [-20.258, -16.934, 16.984], [-16.006, -17.322, 19.292], [-18.784, -17.602, 19.292], [-14.816, -14.796, 19.292], [-17.593, -15.077, 19.292], [-20.371, -15.358, 19.292], [-13.626, -12.271, 19.292], [-16.403, -12.552, 19.292], [-19.18, -12.832, 19.292], [-12.435, -9.746, 19.292], [-15.213, -10.027, 19.292], [-17.99, -10.307, 19.292], [-11.245, -7.221, 19.292], [-14.022, -7.502, 19.292], [-16.8, -7.782, 19.292], [-15.61, -5.257, 19.292], [-14.684, -16.386, 21.517], [-17.461, -16.667, 21.517], [-13.493, -13.861, 21.517], [-16.271, -14.142, 21.517], [-19.048, -14.422, 21.517], [-12.303, -11.336, 21.517], [-15.08, -11.617, 21.517], [-17.858, -11.897, 21.517], [-11.113, -8.811, 21.517], [-13.89, -9.092, 21.517], [-16.668, -9.372, 21.517], [-15.874, -18.911, 21.517], [-12.7, -6.566, 21.517], [-15.477, -6.847, 21.517], [-20.239, -16.947, 21.517]]}, "notes_on_the_results": {"known_limit": "There is no Hubbard U, and no spin unless the metal is a magnet, so the oxide's metal ions at the cut face may be poorly described. "}, "run_times": ["search of a film's placings with PET-MAD (132 atoms): 127 s on 16 vCPUs (AMD EPYC).", "r²SCAN+rVV10 relaxation of a slab, 5 runs (60 to 132 atoms): 66 to 908 s each on 16 vCPUs (AMD EPYC, Intel Xeon)."]}